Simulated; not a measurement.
{"formula": "CuRu3O12", "space_group": "R3c", "property": "effective masses", "method": {"name": "r²SCAN without spin–orbit coupling or phonons, as the bare bands' conductivity masses, averaged over each edge's carriers at 300 K", "program": "The DFT code and BoltzTraP2 26.3.1", "known_error": "Our tests don't cover masses that fail their checks, or that are from a gap under 0.1 eV."}, "notes": ["Carrier masses, by BoltzTraP2 on the DFT code's bands in r²SCAN without spin–orbit coupling, whose gap is 0.06 eV. They are averaged over the carriers in all of a band edge's valleys at 300 K, with one relaxation time. The figures in these notes are only a guide, and aren't given as values.", "The remaining notes are on the crystal's structure and ground state.", "r²SCAN binds monovalent Cu in oxides too weakly against divalent Cu and the metal, by about 0.1 eV for each Cu atom in our test against measurement. So it makes Cu₂O unstable against CuO and Cu, though the real one is stable.", "r²SCAN can choose the wrong magnetic order, or give one to a crystal that really has none."], "caution": "Some of these results are doubtful; see the notes after them.", "values": {"electron_mass_mₑ": null, "hole_mass_mₑ": null}, "structure": {"cell": {"a": 8.558, "c": 27.471}, "sites": [["Cu", "6a", 0, 0, 0], ["Ru", "18b", 0.0222, 0.4043, 0.254], ["O", "18b", 0.1158, 0.2298, 0.5386], ["O", "18b", 0.1399, 0.3739, 0.8983], ["O", "18b", 0.1954, 0.4246, 0.2883], ["O", "18b", 0.235, 0.4459, 0.6226]], "relaxed_in": "r²SCAN", "starting_structure": "a calculated one from the Alexandria database"}, "ground_state": {"method": "r²SCAN", "program": "dft", "energy_above_hull_meV_per_atom": 103, "magnetic_order": "ferrimagnetic", "kind_of_order_is_decided_in_this_method": false}, "notes_on_the_results": {"notes": ["Electrons, whose edge lies at Γ: 2.42 mₑ in the ab plane and 2.00 along c, with a harmonic mean of 2.26. Their density-of-states mass, that of one band with both spins which would hold as many carriers as all their valleys do, is 4.41 mₑ. Two bands of one spin meet at the edge. The other spin's edge lies about 0.23 eV higher.", "Holes, whose edge lies at Γ: 29.7 mₑ in the ab plane and 24.0 along c, with a harmonic mean of 27.5. Their density-of-states mass, that of one band with both spins which would hold as many carriers as all their valleys do, is 8.83 mₑ. At the edge's own wavevector, the next band of its spin lies 0.09 eV lower. Among the states within 0.1 eV of the edge, that vertical distance falls to zero. The other spin's edge lies about 1.01 eV lower.", "With a gap under 0.1 eV the masses are unsure, since a slight error in the levels could close it, or change a light mass greatly.", "The remaining notes are on the crystal's structure and ground state.", "The magnetic order is undecided, since the lowest states are too close to rank with confidence.", "In r²SCAN, a gap as narrow as this crystal's is often half the real one, or less."]}, "run_times": {"this_property": ["r²SCAN single point with band energies, 6 runs (32 atoms, 200 k-points, spin-polarised): from 50 s (bands at 1 k-point) to 12 min (bands at 320 k-points) on 16 vCPUs, summing to 25 min.", "BoltzTraP2, band interpolation and Boltzmann transport (32 atoms, 20 bands, 333 irreducible k-points): 7 s on 4 vCPUs (AMD EPYC).", "Together these used 6.7 vCPU-hours."]}}